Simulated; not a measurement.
{"formula": "SmH3", "space_group": "P-3c1", "property": "Seebeck coefficient against doping and temperature", "of": {"carriers": "electrons"}, "method": {"name": "Boltzmann equation at a constant relaxation time, on r²SCAN's bands with spin–orbit coupling", "program": "VASP 6.6.1 and BoltzTraP2 26.3.1", "known_error": "In our tests on six undoped semimetals at 300 K, it had the wrong sign in four, and missed the measured coefficients by 9 to 177 μV/K. In later tests with our DFT code on ScAs and WSi₂, whose bands overlap by over 1 eV, it had the right signs, and missed their small coefficients by up to 7 μV/K. In our tests on 18 doped crystals with gaps under 1 eV in r²SCAN, it missed 76 measured coefficients by 24 μV/K in the median, and nine in ten by under 100."}, "notes": ["The bands are VASP's, with its own PAW files, since our DFT code can't give spin–orbit coupling with the PAW files that we made to hold 4f in the core. So their gap without the coupling can differ from the ground state's.", "BoltzTraP2 interpolated the bands from 76 k-points that symmetry leaves distinct, and misses further points near the edges by about 1 meV.", "The undoped values hang on the gap, and the coefficient above all on the assumption that electrons and holes have the same relaxation time.", "Each mass is that of one parabolic band with as many electrons and the same conductivity or Seebeck coefficient. Those are of the electrons alone, and count the undoped crystal's own among them.", "The values without an axis are for grains of all orientations side by side.", "While one sign of carrier conducts, the coefficient depends on how the relaxation time changes with energy, and not on its length. The second set of values has scattering in proportion to the density of states, which in doped crystals missed measurements by more, nearly always falling short, and sometimes had the wrong sign.", "The highest power factor is sought among the dopings of 10¹⁷ to 10²¹ per cm³ that give the coefficient the carriers' own sign, and leave the Fermi level within 0.5 eV of the gap.", "Doping only moves the Fermi level in the static crystal's bands, which is crude at 10²¹ per cm³. Phonon drag and polarons are left out, and whether the crystal can be so doped or so heated isn't calculated.", "The remaining notes are on the crystal's structure and ground state.", "Sm is calculated as trivalent, with its 4f electrons held in the core, so their moment and levels are left out. Its PAW file is pslibrary's, regenerated with an added f projector that was set by agreement with VASP.", "Sm's empty 4f level may really lie below the conduction band, and narrow the gap."], "caution": "Some of these results are doubtful; see the notes after them.", "values": {"net_doping_per_cm3": [1e+18, 1e+19, 1e+20, 1e+21], "seebeck_coefficient_microvolt_per_K": {"300 K": [-263, -202, -63, null], "600 K": [-1, -179, -115, null], "900 K": [15, -66, -149, null]}, "seebeck_coefficient_with_scattering_by_density_of_states_microvolt_per_K": {"300 K": [-180, -160, -42, null], "600 K": [58, -107, -82, null], "900 K": [58, -1, -105, null]}, "seebeck_coefficient_by_axis_microvolt_per_K": {"a": {"300 K": [-274, -202, -63, null], "600 K": [-19, -188, -115, null], "900 K": [0, -80, -149, null]}, "c": {"300 K": [-241, -202, -63, null], "600 K": [33, -161, -115, null], "900 K": [44, -38, -148, null]}}, "conductivity_over_relaxation_time_1e18_per_ohm_m_s": {"300 K": [0.079, 0.61, 5.9, null], "600 K": [0.57, 0.79, 5.9, null], "900 K": [1.6, 1.6, 5.9, null]}, "conductivity_over_relaxation_time_by_axis_1e18_per_ohm_m_s": {"a": {"300 K": [0.081, 0.63, 6.2, null], "600 K": [0.56, 0.81, 6.1, null], "900 K": [1.6, 1.6, 6.1, null]}, "c": {"300 K": [0.075, 0.56, 5.5, null], "600 K": [0.58, 0.76, 5.4, null], "900 K": [1.6, 1.6, 5.5, null]}}, "undoped_seebeck_coefficient_microvolt_per_K": {"300 K": 45, "600 K": 31, "900 K": 24}, "undoped_seebeck_coefficient_with_scattering_by_density_of_states_microvolt_per_K": {"300 K": 118, "600 K": 80, "900 K": 64}, "undoped_seebeck_coefficient_by_axis_microvolt_per_K": {"a": {"300 K": 21, "600 K": 13, "900 K": 10}, "c": {"300 K": 90, "600 K": 63, "900 K": 52}}, "undoped_conductivity_over_relaxation_time_1e18_per_ohm_m_s": {"300 K": 0.053, "600 K": 0.57, "900 K": 1.6}, "undoped_conductivity_over_relaxation_time_by_axis_1e18_per_ohm_m_s": {"a": {"300 K": 0.052, "600 K": 0.56, "900 K": 1.6}, "c": {"300 K": 0.056, "600 K": 0.6, "900 K": 1.7}}, "undoped_carriers_of_each_sign_per_cm3": {"300 K": 3.7e+17, "600 K": 4.1e+18, "900 K": 1.2e+19}, "fermi_level_above_the_conduction_band_bottom_eV": {"300 K": [-0.05, 0.02, 0.17, null], "600 K": [-0.08, -0.03, 0.15, null], "900 K": [-0.09, -0.05, 0.13, null]}, "conductivity_mass_in_electron_masses": {"300 K": [0.46, 0.46, 0.47, null], "600 K": [0.47, 0.47, 0.48, null], "900 K": [0.48, 0.48, 0.49, null]}, "seebeck_mass_in_electron_masses": {"300 K": [0.46, 0.46, 0.46, null], "600 K": [0.46, 0.46, 0.46, null], "900 K": [0.46, 0.46, 0.47, null]}, "highest_power_factor_over_relaxation_time_1e10_W_per_m_K2_s": {"300 K": 2.8, "600 K": 7.8, "900 K": 14}, "doping_at_that_power_factor_per_cm3": {"300 K": 3e+19, "600 K": 9e+19, "900 K": 2e+20}, "seebeck_coefficient_at_that_power_factor_microvolt_per_K": {"300 K": -132, "600 K": -122, "900 K": -117}, "gap_of_these_bands_eV": 0.15}, "structure": {"cell": {"a": 6.533, "c": 6.801}, "sites": [["Sm", "6f", 0.3371, 0, 0.25], ["H", "2a", 0, 0, 0.25], ["H", "4d", "1/3", "2/3", 0.1855], ["H", "12g", 0.0302, 0.3513, 0.9081]], "relaxed_in": "r²SCAN", "starting_structure": "a calculated one from the Materials Project"}, "ground_state": {"method": "r²SCAN", "program": "our DFT code", "energy_above_hull_meV_per_atom": 0, "magnetic_order_without_4f_moments": "none"}, "notes_on_the_results": {"notes": ["The undoped crystal's own electrons and holes change the coefficient by 10 μV/K or more up to 10¹⁸ per cm³ at 300 K, up to 10¹⁹ at 600 K and up to 10¹⁹ at 900 K, and the second set's often at heavier doping and lower temperature too. Those values, of which some even have their sign reversed, hang on the gap, and on giving electrons and holes the same relaxation time. r²SCAN usually makes a gap too narrow. In our DFT code and without spin–orbit coupling, HSE06 gives these bands a gap of 0.43 eV.", "The bands have a gap of 0.15 eV, against a gap of 0.15 eV without spin–orbit coupling. A narrow gap or an overlap can change much with the method, and these results with it. The 4f electrons of Sm are held in the core. That leaves out their moments, which would scatter the carriers, and their levels, which may lie in the gap and trap them.", "Within 0.3 eV of their bottom, the conduction bands have minima at Γ (one valley).", "A null Seebeck coefficient at one doping is where the Fermi level would lie over 0.5 eV beyond the gap, which wasn't calculated.", "The remaining notes are on the crystal's structure and ground state.", "In r²SCAN, a gap as narrow as this crystal's is often half the real one, or less."]}, "run_times": {"this_property": ["VASP, r²SCAN single point, 2 runs (24 atoms): 87 s (18 k-points, light settings) and 3.5 min (5×5×5 k-mesh) on 4 vCPUs (AMD EPYC).", "VASP, r²SCAN single point with band energies (24 atoms, 5×5×5 k-mesh, bands at 77 k-points): 3.3 min on 16 vCPUs (Intel Xeon).", "VASP, r²SCAN+SOC single point with band energies, 3 runs (24 atoms, 5×5×5 k-mesh): from 13 min (bands at 27 k-points) to 15 min (bands at 46 k-points) on 16 vCPUs (AMD EPYC), summing to 41 min.", "BoltzTraP2, band interpolation and Boltzmann transport (24 atoms, 4 bands, 76 irreducible k-points): 3 s on 4 vCPUs (AMD EPYC).", "BoltzTraP2, band interpolation and search for valleys (24 atoms, 4 bands, 76 irreducible k-points): 2 s on 4 vCPUs (AMD EPYC).", "Together these used 12 vCPU-hours."]}}